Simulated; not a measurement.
{"formula": "LiSrN", "space_group": "P4_2/mmc", "property": "electric field gradients and quadrupole couplings", "method": {"name": "r²SCAN", "program": "dft", "known_error": "In our tests on 74 crystals, 83 quadrupole couplings of various elements lay typically 10% from the measured ones, and within 25% four times in five, though small ones can be far off."}, "notes": ["The gradients are for atoms at rest. Vzz is the tensor's principal value of largest size. A coupling is the size of eQVzz/h, for the isotope's tabulated quadrupole moment Q (Stone, IAEA, INDC(NDS)-0833, 2021)."], "structure": {"cell": {"a": 3.911, "c": 7.059}, "sites": [["Li", "2a", 0, 0, 0], ["Sr", "2f", 0.5, 0.5, 0.25], ["N", "2c", 0, 0.5, 0]], "relaxed_in": "r²SCAN", "starting_structure": "a calculated one from the Materials Project"}, "values": {"sites": {"Li": {"Vzz_1e21_V_per_m2": -0.77, "asymmetry": 0.06, "isotope": "7Li", "quadrupole_coupling_size_MHz": 0.74, "highest_NQR_line_MHz": 0.37}, "Sr": {"Vzz_1e21_V_per_m2": -7.06, "asymmetry": 0.0, "isotope": "87Sr", "quadrupole_coupling_size_MHz": 52.1, "highest_NQR_line_MHz": 8.68}, "N": {"Vzz_1e21_V_per_m2": -1.65, "asymmetry": 0.39, "Vzz_axis": "at right angles to c", "isotope": "14N", "quadrupole_coupling_size_MHz": 0.817, "highest_NQR_line_MHz": 0.693}}}, "ground_state": {"method": "r²SCAN", "program": "dft", "energy_above_hull_meV_per_atom": 0, "magnetic_order": "none"}, "notes_on_the_results": {"notes": ["By Löwdin's projections, N's p orbital along the axis of Vzz holds 1.50 electrons, and the two across it 1.46 each on average. These counts move charge from anions to cations, so they compare only between sites with like neighbours, and to about 0.03 electron. In our tests an imbalance of under 0.2 electron followed the gradient poorly.", "The remaining notes are on the crystal's structure and ground state.", "At its size, the gap in r²SCAN is typically 20 to 40% too narrow, by our tests, and can be under half the real one."]}, "run_times": {"this_property": ["r²SCAN single point with electric field gradients (6 atoms, 384 k-points): 5 s on 4 vCPUs (AMD EPYC).", "r²SCAN single point (6 atoms, 384 k-points): 6 s on 4 vCPUs (AMD EPYC).", "Together these used 44 vCPU-seconds."]}}